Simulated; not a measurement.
{"formula": "RhRuS4", "space_group": "P2_1/c", "property": "surface energy and work function", "of": {"face": "(0 0 1)", "termination": "2 S, with RhRu at 0.63 Å beneath it as cut"}, "method": {"name": "r²SCAN on a slab", "program": "dft", "known_error": "In our r²SCAN tests on four faces of Fe and Ni, work functions were 0.25 to 1.0 eV too low, and Fe's mean surface energy matched measurement; other magnets' are untested."}, "notes": ["The slab was started in the crystal's magnetic order, and no other was tried at the face.", "The surface stress is rough: in our test on one face of a metal, it went from 0.8 to 1.9 N/m with the mesh and the thickness.", "The moments are sizes, for each element's outermost atoms, however deep those lie. Each is within a sphere whose radius is about 0.4 of its atom's shortest bond, so a change in that bond at the face changes the value by that alone.", "The cut breaks 6.2 Rh–S (2.42 Å) and 6.2 Ru–S (2.36 Å) bonds per nm², for the two new faces together.", "The slab is bare and stoichiometric. A learned potential (PET-OMat) chose its cut and starting positions, from which r²SCAN relaxed it. A reconstruction may have been missed, and no other thickness was tried."], "caution": "The crystal's structure or ground state is in some doubt; see the notes after the results.", "structure": {"cell": {"a": 5.652, "b": 5.678, "c": 5.703, "beta": 89.45}, "sites": [["Rh", "2a", 0, 0, 0], ["Ru", "2d", 0.5, 0, 0.5], ["S", "4e", 0.1148, 0.109, 0.393], ["S", "4e", 0.3913, 0.6159, 0.3844]], "relaxed_in": "r²SCAN", "starting_structure": "a calculated one from the Materials Project", "slab": {"atoms": 48, "thickness_A": 11.4, "surface_cell": {"a": 5.68, "b": 11.3, "gamma": 90.0}}}, "values": {"surface_energy_J_per_m2": 0.7, "work_function_eV": 4.66, "tensile_surface_stress_averaged_over_directions_N_per_m": 1.9, "outer_atoms_move_out_from_slab_middle_A": {"S": -0.03}, "moment_within_spheres_of_topmost_atoms_μB": {"Rh": 0.23}, "their_moment_within_spheres_in_the_crystal_μB": {"Rh": 0.41}}, "ground_state": {"method": "r²SCAN", "program": "dft", "energy_above_hull_meV_per_atom": 53, "magnetic_order": "antiferromagnetic"}, "notes_on_the_results": {"notes": ["The remaining notes are on the crystal's structure and ground state.", "DFT often gives a metal weak moments that the real one lacks, so this one's may not be real.", "The ground state leaves out spin–orbit coupling, which is strong on Rh, and can change or remove the moments, and with them the order and any gap."]}, "run_times": {"this_property": ["The learned potential PET-OMat, first guess at the structure, which DFT may not use (24 atoms): 12 s on 4 vCPUs (AMD EPYC).", "The learned potential PET-OMat, screening and relaxations of candidate slabs, 4 runs: from 51 s (at most 96 atoms, 1 face) to 2.5 min (at most 96 atoms, 10 faces) on 16 vCPUs, summing to 5.6 min.", "r²SCAN relaxation in a fixed cell, 5 runs (spin-polarised, cell with vacuum): from 64 s (24 atoms, 49 k-points, 5 steps) to 3.3 min (48 atoms, 28 k-points, 5 steps) on 16 vCPUs, summing to 11 min.", "r²SCAN single point, 6 runs (spin-polarised): from 52 s (24 atoms, 600 k-points) to 87 s (48 atoms, 50 k-points, cell with vacuum) on 16 vCPUs (AMD EPYC), summing to 6.2 min.", "Together these used 6.1 vCPU-hours.", "These runs were for 3 cuts of its faces together."]}}